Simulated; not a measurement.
{"formula": "Co3GeSi2", "space_group": "P6/mmm", "property": "electric field gradients and quadrupole couplings", "method": {"name": "r²SCAN", "program": "dft", "known_error": "In our tests on 74 crystals, 83 quadrupole couplings of various elements lay typically 10% from the measured ones, and within 25% four times in five, though small ones can be far off."}, "notes": ["The gradients are for atoms at rest. Vzz is the tensor's principal value of largest size. A coupling is the size of eQVzz/h, for the isotope's tabulated quadrupole moment Q (Stone, IAEA, INDC(NDS)-0833, 2021).", "The remaining notes are on the crystal's structure and ground state.", "r²SCAN puts the magnetic metals Cr, Fe and Co too low in energy beside many of their compounds, so one that has been made can seem unstable, most of all where that element is among its competing phases."], "caution": "Some of these results are doubtful; see the notes after them.", "structure": {"cell": {"a": 4.863, "c": 3.689}, "sites": [["Co", "3f", 0.5, 0, 0], ["Ge", "1a", 0, 0, 0], ["Si", "2d", "1/3", "2/3", 0.5]], "relaxed_in": "r²SCAN", "starting_structure": "a calculated one from the Alexandria database"}, "values": {"sites": {"Co": {"Vzz_1e21_V_per_m2": -4.82, "asymmetry": 0.35, "Vzz_axis": "at right angles to c", "isotope": "59Co", "quadrupole_coupling_size_MHz": 49.0, "highest_NQR_line_MHz": 10.4}, "Ge": {"Vzz_1e21_V_per_m2": 31.0, "asymmetry": 0.0, "isotope": "73Ge", "quadrupole_coupling_size_MHz": 147, "highest_NQR_line_MHz": 24.5}, "Si": {"Vzz_1e21_V_per_m2": -6.38, "asymmetry": 0.0}}}, "ground_state": {"method": "r²SCAN", "program": "dft", "energy_above_hull_meV_per_atom": 99, "magnetic_order": "none"}, "notes_on_the_results": {"notes": ["By Löwdin's projections, Co's d orbitals hold 8.03 electrons, and dxy + dx²−y² − (dxz + dyz)/2 − dz² is +0.05, with z along the axis of Vzz. These counts move charge from anions to cations, so they compare only between sites with like neighbours, and to about 0.03 electron. A positive imbalance makes Vzz more positive, but uneven p orbitals, which aren't counted, often outweigh it.", "At Ge and Si, a coarser mesh of k-points may change the gradient by up to a quarter, or by 0.04 × 10²¹ V/m² where it is small."]}, "run_times": {"this_property": ["r²SCAN single point with electric field gradients, 2 runs (6 atoms): 14 s (2,873 k-points) and 28 s (6,358 k-points) on 4 vCPUs (AMD EPYC).", "r²SCAN single point (6 atoms, 1,400 k-points): 9 s on 4 vCPUs (AMD EPYC).", "Together these used 3.4 vCPU-minutes."]}}